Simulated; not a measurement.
{"formula": "CaYPdGa", "space_group": "Amm2", "property": "Bader charges", "method": {"name": "r²SCAN, with Bader's analysis of the density", "program": "our DFT code", "known_error": "In our tests on over 100 crystals, our DFT code's and VASP's mean charges of an element differed by 0.01 e in the median, and by about 0.3 e at most, in perchlorates, where our DFT code's match a calculation with all the electrons."}, "notes": ["A Bader charge is not an oxidation state: in a salt it's usually smaller, and in an alloy it also counts how the atoms share the space.", "Our own script averages the atoms' charges, and gives any maximum of the density on a bond between two like atoms of a non-metal or metalloid to those atoms.", "Electrons between the atoms, as in an electride, count as an atom's unless the density has a maximum there."], "structure": {"cell": {"a": 4.416, "b": 3.872, "c": 11.087}, "sites": [["Ca", "2a", 0, 0, 0], ["Y", "2b", 0.5, 0, 0.2866], ["Pd", "2a", 0, 0, 0.7164], ["Ga", "2b", 0.5, 0, 0.5758]], "relaxed_in": "r²SCAN", "starting_structure": "a calculated one from the Alexandria database"}, "values": {"mean_charges_e": {"Ca": 1.32, "Y": 1.57, "Pd": -1.71, "Ga": -1.19}, "mean_basin_volumes_Å3": {"Ca": 14.6, "Y": 18.4, "Pd": 32.0, "Ga": 29.8}}, "ground_state": {"method": "r²SCAN", "program": "our DFT code", "energy_above_hull_meV_per_atom": 89, "magnetic_order": "none"}, "run_times": {"this_property": ["Our DFT code, r²SCAN single point with Bader charges (4 atoms, 2,160 k-points): 60 s on 4 vCPUs (AMD EPYC)."]}}